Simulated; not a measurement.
{"formula": "MgNi3C", "space_group": "Pm-3m", "property": "surface energy and work function", "of": {"face": "(1 1 0)", "terminations": ["2 Ni, with MgNiC at 1.34 Å beneath it as cut", "MgNiC, with 2 Ni at 1.34 Å beneath it as cut"]}, "method": {"name": "r²SCAN on a slab", "program": "dft", "known_error": "In our r²SCAN tests on four faces of Fe and Ni, work functions were 0.25 to 1.0 eV too low, and Fe's mean surface energy matched measurement; other magnets' are untested."}, "notes": ["The slab was started in the crystal's magnetic order, and no other was tried at the face.", "The surface stress is rough: in our test on one face of a metal, it went from 0.8 to 1.9 N/m with the mesh and the thickness.", "The cut breaks 29.6 Mg–Ni (2.68 Å), 29.6 Ni–Ni (2.68 Å) and 9.9 Ni–C (1.89 Å) bonds per nm², for the two new faces together.", "The slab's two sides differ, so its energy and stress are their means, and any pair of numbers is in the order of the terminations.", "The slab is bare and stoichiometric. A learned potential (PET-OMat) chose its cut and starting positions, from which r²SCAN relaxed it, with its middle held. A reconstruction may have been missed, and no other thickness was tried."], "caution": "The crystal's structure or ground state is in some doubt; see the notes after the results.", "structure": {"cell": {"a": 3.784}, "sites": [["Mg", "1a", 0, 0, 0], ["Ni", "3c", 0, 0.5, 0.5], ["C", "1b", 0.5, 0.5, 0.5]], "relaxed_in": "r²SCAN", "starting_structure": "a calculated one from the Materials Project", "slab": {"atoms": 20, "thickness_A": 10.7, "surface_cell": {"a": 3.78, "b": 5.35, "gamma": 90.0}}}, "values": {"mean_surface_energy_J_per_m2": 2.19, "work_function_eV": [4.52, 3.92], "mean_tensile_surface_stress_averaged_over_directions_N_per_m": 2.8, "outer_atoms_move_out_from_slab_middle_A": [{"Ni": -0.09}, {"Mg": -0.02, "Ni": -0.13, "C": 0.01}]}, "ground_state": {"method": "r²SCAN", "program": "dft", "energy_above_hull_meV_per_atom": 53, "magnetic_order": "ferromagnetic", "kind_of_order_is_decided_in_this_method": false}, "notes_on_the_results": {"notes": ["Another cut of this face gives 2.08 J/m².", "The remaining notes are on the crystal's structure and ground state.", "The magnetic order is undecided, since the lowest states are too close to rank with confidence. DFT often gives a metal weak moments that the real one lacks, so this one's may not be real."]}, "run_times": {"this_property": ["The learned potential PET-OMat, first guess at the structure, which DFT may not use (5 atoms): 8 s on 4 vCPUs (AMD EPYC).", "The learned potential PET-OMat, screening and relaxations of candidate slabs, 3 runs (at most 96 atoms): from 32 s (1 face) to 2.9 min (7 faces) on 16 vCPUs, summing to 4.3 min.", "r²SCAN relaxation in a fixed cell (15 atoms, 100 k-points, spin-polarised, cell with vacuum, 5 steps): 43 s on 4 vCPUs (AMD EPYC 9R45).", "r²SCAN relaxation in a fixed cell, 4 runs (spin-polarised, cell with vacuum): from 47 s (20 atoms, 70 k-points, 6 steps) to 3.5 min (50 atoms, 28 k-points, 8 steps) on 16 vCPUs (AMD EPYC), summing to 8.6 min.", "r²SCAN single point, 5 runs (spin-polarised): from 18 s (5 atoms, 4,050 k-points) to 5.0 min (10 atoms, 1,980 k-points) on 4 vCPUs, summing to 9.3 min.", "r²SCAN single point, 3 runs (spin-polarised, cell with vacuum): from 66 s (20 atoms, 165 k-points) to 3.9 min (50 atoms, 66 k-points) on 16 vCPUs (AMD EPYC), summing to 6.8 min.", "r²SCAN single point (50 atoms, 66 k-points, spin-polarised, cell with vacuum): 10 s on one H100 GPU.", "Together these used 6.0 vCPU-hours and 10 s of an H100.", "These runs were for 5 cuts of its faces together."]}}